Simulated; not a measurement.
{"formula": "Fe3Pt4Ag", "space_group": "P4/mmm", "property": "electric field gradients and quadrupole couplings", "method": {"name": "r²SCAN", "program": "dft", "known_error": "These runs use the DFT code's usual PAW data, as the ground state did."}, "notes": ["The gradients are for atoms at rest. Vzz is the tensor's principal value of largest size. A site's number counts its element's sites in the structure's order.", "Spin–orbit coupling is left out, which can move the gradients at and beside Pt. In our tests it moved some heavy elements' by next to nothing, and Bi's in Bi₂Se₃ by over half.", "The gradients are those of the magnetic state, whose order, uneven filling of the orbitals or slight distortion can give a site a gradient or an asymmetry that the structure's symmetry forbids. Where it makes a site's atoms differ, the largest is given.", "The remaining notes are on the crystal's structure and ground state.", "r²SCAN puts the magnetic metals Cr, Fe and Co too low in energy beside many of their compounds, so one that has been made can seem unstable, most of all where that element is among its competing phases.", "r²SCAN can give a metal moments that are too large, or that the real one lacks, and can choose the wrong order."], "caution": "Some of these results are doubtful; see the notes after them.", "values": {"sites": {"Fe1": {"Vzz_1e21_V_per_m2": 2.56, "asymmetry": 0.0}, "Fe2": {"Vzz_1e21_V_per_m2": 1.66, "asymmetry": 0.0}, "Pt1": {"Vzz_1e21_V_per_m2": 6.21, "asymmetry": 0.0, "Vzz_axis": "along c"}, "Pt2": {"Vzz_1e21_V_per_m2": 11.2, "asymmetry": 0.0, "Vzz_axis": "along c"}, "Ag": {"Vzz_1e21_V_per_m2": -1.88, "asymmetry": 0.0}}}, "structure": {"cell": {"a": 2.761, "c": 15.198}, "sites": [["Fe", "1a", 0, 0, 0], ["Fe", "2g", 0, 0, 0.2423], ["Pt", "2h", 0.5, 0.5, 0.1206], ["Pt", "2h", 0.5, 0.5, 0.3587], ["Ag", "1b", 0, 0, 0.5]], "relaxed_in": "r²SCAN", "starting_structure": "a calculated one, made by putting other elements into a structure from the Materials Project or the Crystallography Open Database and relaxing it with the learned potential PET-OMat"}, "ground_state": {"method": "r²SCAN", "program": "dft", "energy_above_hull_meV_per_atom": 13, "magnetic_order": "ferromagnetic"}, "notes_on_the_results": {"notes": ["By Löwdin's projections in the DFT code, Pt1's d orbitals hold 9.06 electrons, and dxy + dx²−y² − (dxz + dyz)/2 − dz² is −0.06, with z along the axis of Vzz; Pt2's d orbitals hold 9.11 electrons, and dxy + dx²−y² − (dxz + dyz)/2 − dz² is −0.07, with z along the axis of Vzz. These counts move charge from anions to cations, so they compare only between sites with like neighbours, and to about 0.03 electron. A positive imbalance makes Vzz more positive, but uneven p orbitals, which aren't counted, often outweigh it.", "The gradient at Pt1 and Pt2 is what is left of large parts that cancel.", "At Fe1, Fe2 and Ag, a coarser mesh of k-points may change the gradient by up to a quarter, or by 0.04 × 10²¹ V/m² where it is small.", "We haven't compared a gradient at Pt1 and Pt2 with measurement, so the known error doesn't cover it."]}, "run_times": {"this_property": ["r²SCAN single point with electric field gradients (8 atoms, 3,528 k-points, spin-polarised): 2.4 min on 16 vCPUs (Intel Xeon).", "r²SCAN single point with electric field gradients on a coarser k-mesh as a check (8 atoms, 1,536 k-points, spin-polarised): 2.2 min on 4 vCPUs (Intel Xeon).", "r²SCAN single point (8 atoms, 784 k-points, spin-polarised): 1.7 min on 4 vCPUs (AMD EPYC).", "Together these used 54 vCPU-minutes."]}}